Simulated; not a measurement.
{"formula": "Cs2UAsSe6", "space_group": "P-3m1", "property": "magnetic ground state among collinear orders", "method": {"name": "r²SCAN+rVV10", "program": "dft", "known_error": "On compounds of Ce, Yb and the actinides in our tests, it told rightly whether a magnet has a net moment or is an antiferromagnet in 29 of 41, and gave moments to 30 of 43 that have no magnetic order. Its competing phases and elements may have used any of our builds. Put on one zero, their energies agreed within 0.13 meV per atom in nine of ten, but about one magnetic run in fifty ended in another state."}, "notes": ["The values leave out spin–orbit coupling."], "values": {"magnetic_order": "none", "kind_of_order_is_decided_in_this_method": true, "net_moment_μB_per_formula_unit": 0.0}, "structure": {"cell": {"a": 7.502, "c": 6.403}, "sites": [["Cs", "2d", "1/3", "2/3", 0.2638], ["U", "1a", 0, 0, 0], ["As", "1b", 0, 0, 0.5], ["Se", "6i", 0.1645, 0.8355, 0.7449]], "relaxed_in": "r²SCAN+rVV10", "starting_structure": "a calculated one from the Alexandria database"}, "ground_state": {"method": "r²SCAN+rVV10", "program": "dft", "energy_above_hull_meV_per_atom": 106}, "notes_on_the_results": {"notes": ["No moments survive from a start with parallel spins."]}}